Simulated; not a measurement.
{"defect": "interstitial C", "place": "1.3 Å into the amorphous Al₂O₃ from interface 2, amorphous InGaZn₄O₇ over amorphous Al₂O₃", "stack": "amorphous Al₂O₃ on amorphous InGaZn₄O₇", "series": ["interstitial C in a stack of amorphous Al₂O₃ on amorphous InGaZn₄O₇, by its depth at interface 2, amorphous InGaZn₄O₇ over amorphous Al₂O₃"], "model": "The clean cell has 273 atoms and is 11.0 × 11.0 Å in the plane. It repeats 14 Å of amorphous InGaZn₄O₇ and 11 Å of amorphous Al₂O₃, with no vacuum. The periodic stack has 14 Å of amorphous InGaZn₄O₇ and 11 Å of amorphous Al₂O₃, with two abrupt interfaces and no hydrogen. Both glasses were melted and quenched together, with walls to keep their cations from mixing, on the learned potential NEP89, and then annealed on the learned potential PET-MAD, while a restraint kept the layers from polarising along the normal. This one was chosen from 10 that r²SCAN relaxed, by their energies, gaps, built-in fields and odd coordinations. r²SCAN aged it by keeping whichever of 490 local disturbances lowered it, and relaxed its atoms and its period at a fixed area. The disorder of so small a cell leaves a built-in field of about 0.6 V/nm in the amorphous Al₂O₃, in r²SCAN. It is one model of many possible local structures.", "method": "Plane-wave PAW DFT in our DFT code, with waves that fade out about a cutoff of 510 eV and end at 561, the one k-point (¼, ¼, ¼) and 0.01 eV of Gaussian smearing. The meta-GGA r²SCAN and the screened hybrid HSE06 each relaxed all the atoms, at a fixed lattice. The learned potential PET-MAD, which knows no charge, relaxed 124 starts near this site and proposed 32 forms. Rough neutral single points, and then the relaxed states' orbitals, suggested which charges could be stable with the Fermi level between about -0.2 and 4.1 eV on HSE06's scale below. No charge past ±4 was tried, nor past ±2 in a cell that differs from the clean one only by an O atom or an added H. r²SCAN relaxed the likeliest forms, and some that were built by rule, with the charge +2, +1 or 0. In each charge that it held, it also relaxed any new form among the lowest two that another learned potential found from those forms and 32 or more distortions. That search had two rounds, whose starts and forms are counted together, repeats included. The second had more and other distortions, and handed up to twice as many forms to r²SCAN. HSE06 relaxed the lowest of them and further starts, with the charge +2, +1 or 0. Each charge's lowest state was then solved again, in every functional, with a free spin and a search for lower electronic states. A charge counts only if it stays at the defect. Its periodic images are removed by this study's own solution of Komsa and Pasquarello's model, with a Gaussian charge and a fitted dipole between layers of calculated permittivity, lined up at the far atoms. As a check, HSE06 relaxed each state again in a cell of twice the area, without that search. A layer's band edges are calculated apart, in the same functional on a k-mesh, and lined up by the potential at its inner atoms. They are the bulk material's, and lack a thin layer's confinement, though a monolayer's are those of the lone sheet. A crystal's have r²SCAN's shift from spin–orbit coupling, which nothing else has, and a glass's lie in the tails of its bands. No energy has vibrations or temperature.", "known_errors": "Against 10 measured levels of dangling bonds at Si and SiC under SiO₂, HSE06 was 0.58 eV off on average (28% of the gap). That failed our check, as it did no better between like cases than predicting no change. On Si its +1/0 levels were on average 0.31 eV too low (28%), and its 0/−1 levels 0.13 eV too high (12%). On SiC those of a C adatom over a second-layer C, which may not be the measured centre, were 2.01 eV too high (62%). Against 46 measured levels of main-group defects in bulk crystals, placed in the middle of such stacks' channels, HSE06 gave a value for 43, and was 0.13 eV off on average (7% of the gap). That missed our marks, but beat predicting no change between like cases. Against 24 measured levels of transition metals placed likewise, HSE06 was 0.18 eV off on average (13% of the gap). That passed our check. Against 9 measured levels in insulators, which are less surely assigned, HSE06 gave a value for 7, and was 0.54 eV off on average (8% of the insulator's calculated gap), mostly too low. That missed our marks, but beat predicting no change between like cases. Against 36 measured valence offsets at insulators, HSE06 was 0.73 eV off on average (36% of their size), mostly too low. That missed our marks, but beat predicting no change between like cases. HSE06's isotropic hyperfine couplings were a median of 22% from 9 measured ones. That missed our marks, but beat predicting no change between like cases. A 4×4 k-mesh moved r²SCAN's formation energies of seven defects by up to 0.03 eV (about 1%) in a stack on Si that is 12 Å wide, and a Si vacancy's by 0.18 eV (about 5%) in one of 11 Å. The search for forms had one round unless the method says two, and it can miss a lower one, above all in a glass. After one round, a harder search put some charge over 0.1 eV lower in r²SCAN in 18 of 70 random defects, by 0.55 eV on average (19% of those formation energies) and up to 1.3. After two, a third round did so in 8 of 50 others, by 0.47 eV on average (23% of those formation energies) and up to 1.0. A state with fewer than two unpaired electrons had our DFT code's light search for lower electronic states, and its standard one lowered none of 180 such states. In 139 defects, VASP's r²SCAN levels on the same structures differed by 0.02 eV on average (0.8% of the first layer's HSE06 gap).", "notes": ["In HSE06 these atoms have left their sites in the clean stack, by up to 1.9 Å: in charge +1 and 0, Al152. The energies and levels of such a charge include that rearrangement.", "In a cell of twice the area, charge +2 relaxed to other bonds, which is part of its change there.", "In HSE06's charge +1 and 0 the atoms that have moved or rebonded reach nearly or right across the cell, so that form may need its own periodic images. ", "The defect may have further levels in its own layer's wider gap, since a charge whose orbital lies in the bands of amorphous InGaZn₄O₇ can't be kept on it here.", "In charge +2 it lies 0.7 Å into the amorphous InGaZn₄O₇ from interface 2, amorphous InGaZn₄O₇ over amorphous Al₂O₃.", "At a level outside the gap of amorphous InGaZn₄O₇, one of the two charges would in time give its carrier to those bands. It stays at the defect here, since this thin cell's gap is wider or its own atoms hold it."], "conventions": "Edges, levels and orbitals count from each functional's own valence edge of amorphous InGaZn₄O₇, where that layer comes nearest to the defect. A formation energy has the Fermi level there, and exchanges atoms with graphite. A solid element has its r²SCAN structure, a dense k-mesh, and no spin unless it's Cr, Mn, Fe, Co or Ni. Atoms keep their numbers in the clean stack. The near atoms' places count from the defect's centre, with z across the layers. Each is at its periodic image nearest that, so a bond may cross the cell's edge. An IAO charge is an atom's charge in our DFT code's intrinsic atomic orbitals. A distortion includes any shift of whole layers against each other, which so small a cell can exaggerate.", "band_edges_eV": {"HSE06": {"amorphous InGaZn₄O₇": {"valence": 0.0, "conduction": 2.47}, "amorphous Al₂O₃": {"valence": -0.03, "conduction": 5.41}}, "HISS": {"amorphous InGaZn₄O₇": {"valence": 0.0, "conduction": 3.4}, "amorphous Al₂O₃": {"valence": -0.12, "conduction": 6.39}}, "TASK": {"amorphous InGaZn₄O₇": {"valence": 0.0, "conduction": 2.25}, "amorphous Al₂O₃": {"valence": -0.21, "conduction": 5.91}}, "r²SCAN": {"amorphous InGaZn₄O₇": {"valence": 0.0, "conduction": 1.32}, "amorphous Al₂O₃": {"valence": -0.07, "conduction": 4.3}}}, "lowest held charges as the Fermi level rises through the gap of amorphous InGaZn₄O₇": {"HSE06": ["+2"], "HISS": ["+2", "0"], "TASK": ["+2", "0"], "r²SCAN": ["+2"]}, "charge_transition_levels": [{"charges": "+2/+1", "eV": {"HSE06": 3.16, "HISS": 3.6, "TASK": 2.54, "r²SCAN": 2.35}, "against amorphous InGaZn₄O₇": {"over the conduction edge": ["HSE06", "HISS", "TASK", "r²SCAN"]}, "in_HSE06": {"both_charges_can_be_the_lowest": false, "mass_weighted_distortion_angstrom_root_u": 24.7, "note": "The two charges differ in their bonds, so the distortion and any relaxation energy include that rebonding, which may have a barrier.", "from the edges of amorphous InGaZn₄O₇, eV": {"over_valence": 3.16, "under_conduction": -0.69}, "from the edges of amorphous Al₂O₃, eV": {"over_valence": 3.19, "under_conduction": 2.25}, "at the fixed atoms of charge +1": {"relaxation_energy_eV": 2.74}}}, {"charges": "+2/0", "eV": {"HSE06": 2.83, "HISS": 3.34, "TASK": 2.22, "r²SCAN": 2.01}, "against amorphous InGaZn₄O₇": {"over the conduction edge": ["HSE06", "r²SCAN"], "in the gap": ["HISS", "TASK"]}, "in_HSE06": {"both_charges_can_be_the_lowest": true, "mass_weighted_distortion_angstrom_root_u": 25.0, "note": "The two charges differ in their bonds, so the distortion and any relaxation energy include that rebonding, which may have a barrier.", "from the edges of amorphous InGaZn₄O₇, eV": {"over_valence": 2.83, "under_conduction": -0.36}, "from the edges of amorphous Al₂O₃, eV": {"over_valence": 2.86, "under_conduction": 2.58}}}, {"charges": "+1/0", "eV": {"HSE06": 2.5, "HISS": 3.07, "TASK": 1.9, "r²SCAN": 1.67}, "against amorphous InGaZn₄O₇": {"over the conduction edge": ["HSE06", "r²SCAN"], "in the gap": ["HISS", "TASK"]}, "in_HSE06": {"both_charges_can_be_the_lowest": false, "mass_weighted_distortion_angstrom_root_u": 3.7, "from the edges of amorphous InGaZn₄O₇, eV": {"over_valence": 2.5, "under_conduction": -0.03}, "from the edges of amorphous Al₂O₃, eV": {"over_valence": 2.53, "under_conduction": 2.91}, "at the fixed atoms of charge 0": {"vertical_level_eV": 1.2, "relaxation_energy_eV": 1.3}}}], "U = E(q+1) + E(q−1) − 2E(q), in eV, by q": {"+1": {"HSE06": -0.66, "HISS": -0.53, "TASK": -0.64, "r²SCAN": -0.68}}, "charge_states": [{"charge": "+2", "formation_energy_eV": {"HSE06": -1.62, "HISS": -2.6, "r²SCAN": 0.24}, "in_HSE06": {"net_spin_moment_mu_B": 0, "atoms": [{"atom": "C274", "bonds_angstrom": {"O240": 1.27, "O139": 1.308, "Zn39": 1.958}, "bond_angles_degrees": [112.9, 121.4, 125.1], "iao_charge": 0.11}, {"atom": "In12", "bonds_angstrom": {"O253": 2.026, "O105": 2.096, "O200": 2.109, "O79": 2.167, "O90": 2.341}, "iao_charge": 1.09, "iao_charge_in_the_clean_stack": 1.08}, {"atom": "O108", "bonds_angstrom": {"Zn47": 2.028, "In21": 2.111, "Ga11": 2.211, "In18": 2.231}, "bond_angles_degrees": [92.7, 97.7, 109.5, 117.4, 118.3, 118.7], "iao_charge": -0.94, "iao_charge_in_the_clean_stack": -0.92}, {"atom": "In17", "bonds_angstrom": {"O260": 1.977, "O84": 2.058, "O75": 2.184, "O226": 2.194, "O139": 2.306}, "iao_charge": 1.18, "iao_charge_in_the_clean_stack": 1.16}, {"atom": "O240", "bonds_angstrom": {"C274": 1.27, "Al177": 1.903, "In20": 2.341}, "bond_angles_degrees": [94.1, 129.7, 130.6], "iao_charge": -0.46, "iao_charge_in_the_clean_stack": -0.97}, {"atom": "In21", "bonds_angstrom": {"O120": 2.089, "O108": 2.111, "O224": 2.125, "O131": 2.138, "O67": 2.394}, "iao_charge": 1.15, "iao_charge_in_the_clean_stack": 1.13}, {"atom": "O139", "bonds_angstrom": {"C274": 1.308, "In17": 2.306, "In20": 2.338}, "bond_angles_degrees": [81.7, 93.2, 98.9], "iao_charge": -0.53, "iao_charge_in_the_clean_stack": -0.94}, {"atom": "Zn39", "bonds_angstrom": {"O241": 1.942, "C274": 1.958, "O89": 1.971, "O117": 2.136}, "bond_angles_degrees": [83.8, 88.0, 108.0, 121.2, 121.9, 123.2], "iao_charge": 1.48, "iao_charge_in_the_clean_stack": 1.52}], "new_bonds_angstrom": {"In20–O113": 2.21, "Zn39–C274": 1.96, "Zn43–O235": 2.18, "O139–C274": 1.31, "O240–C274": 1.27}, "broken_bonds_angstrom": {"In12–O108": 2.85, "In17–O240": 2.74, "In21–O139": 2.79, "Zn39–O240": 2.88, "Zn43–O89": 2.88, "Zn60–O80": 2.63}, "largest_move_of_a_host_atom_angstrom": {"within 5 Å": 0.78, "beyond": 0.26}, "localised_orbitals": [{"eV": 4.32, "spin": "both", "filling": 0.0, "share_on_the_near_atoms": 0.82, "largest_shares": {"C274": 0.41, "O240": 0.13, "O139": 0.12}}], "included_correction_for_periodic_images_eV": 0.25, "near_atoms_angstrom": {"O135": [-1.16, -0.22, -0.14], "O240": [0.65, 1.39, 1.16], "In20": [-0.42, -0.57, 1.87], "O109": [1.41, -1.35, 0.92], "Al169": [1.33, -1.49, -0.88], "O254": [-0.05, 1.93, -1.34], "O100": [0.74, -0.51, -2.18], "Al154": [-1.69, 1.15, -1.22], "Al152": [-1.58, -1.89, -0.36], "Al165": [1.39, 1.24, -2.04], "O129": [-0.06, -2.73, -0.85], "Al177": [-0.01, 2.88, 0.18], "C274": [1.53, 1.35, 2.08], "O113": [-1.96, -2.11, 1.46], "O107": [2.77, 1.42, -0.91], "O267": [-1.87, 2.79, -0.11], "O139": [1.16, 0.63, 3.11], "O226": [-1.61, 1.12, 2.81], "O117": [3.79, 0.05, 1.24], "O120": [0.15, -2.08, 3.45], "O84": [-0.47, 3.62, 1.85], "In17": [-0.09, 2.52, 3.55], "Zn39": [3.36, 2.03, 1.92], "O67": [3.19, -1.59, 3.45], "O241": [3.76, 3.59, 0.84], "In21": [1.38, -1.41, 5.0], "O75": [1.81, 3.26, 4.32], "O89": [4.32, 1.59, 3.58], "Zn47": [2.98, 1.77, 5.03], "O260": [-0.74, 3.54, 5.11], "O108": [2.28, 0.17, 6.06], "O131": [-0.01, -1.04, 6.58], "O224": [2.66, -2.74, 6.05], "Ga11": [0.52, 0.78, 7.25], "O200": [1.39, 2.48, 7.05], "O79": [4.28, 2.31, 6.38], "In18": [3.76, -1.19, 7.04], "In12": [3.1, 1.93, 8.15], "O90": [1.2, 0.88, 9.05], "O105": [3.93, 0.09, 8.71], "O253": [4.17, 3.51, 8.82]}}, "change of HSE06's formation energy in a cell of twice the area, eV": -0.14, "higher_forms_without_the_electronic_search": {"HSE06": [{"eV_higher": 0.14, "net_spin_moment_mu_B": 0, "new_bonds_angstrom": {"In20–O113": 2.32, "Zn29–O241": 2.19, "Zn39–O75": 2.0, "Zn39–C274": 1.96, "O117–C274": 1.37, "Al177–O238": 1.98, "O240–C274": 1.23}, "broken_bonds_angstrom": {"Ga6–O75": 2.42, "Ga11–O108": 2.61, "In17–O240": 2.61, "Zn39–O117": 2.84, "Zn39–O240": 2.81, "Zn43–O117": 2.58, "Zn60–O80": 2.69, "Zn64–O90": 2.58, "Al173–O201": 2.59, "Al177–O240": 2.96, "Al190–O238": 2.75}}], "r²SCAN": [{"eV_higher": 0.14, "net_spin_moment_mu_B": 0, "new_bonds_angstrom": {"In20–O113": 2.34, "Zn29–O241": 2.18, "Zn39–O75": 1.99, "Zn39–C274": 1.96, "O117–C274": 1.39, "Al177–O238": 1.98, "O240–C274": 1.23}, "broken_bonds_angstrom": {"Ga6–O75": 2.39, "In17–O240": 2.59, "Zn39–O117": 2.84, "Zn39–O240": 2.81, "Zn43–O117": 2.57, "Zn64–O90": 2.62, "Al173–O201": 2.67, "Al177–O240": 2.96, "Al190–O238": 2.76}}, {"eV_higher": 0.18, "net_spin_moment_mu_B": 0, "new_bonds_angstrom": {"In20–O113": 2.09, "Zn29–O241": 2.03, "Zn39–O139": 2.13, "O70–Al164": 2.03, "O100–Al152": 1.82, "O135–C274": 1.27, "Al152–O225": 2.0, "Al152–O263": 1.87, "Al169–C274": 2.02, "Al193–O236": 1.91, "O254–C274": 1.34}, "broken_bonds_angstrom": {"In20–O135": 2.7, "In20–O240": 2.67, "Zn39–O241": 3.46, "O100–Al165": 3.0, "O113–Al152": 4.45, "O135–Al152": 3.06, "Al151–O225": 2.47, "Al173–O201": 2.81, "Al176–O229": 2.45, "Al177–O254": 2.42, "Al193–O263": 2.35}}, {"eV_higher": 0.46, "net_spin_moment_mu_B": 0, "new_bonds_angstrom": {"In20–O113": 2.26, "Zn39–O75": 2.01, "O107–C274": 1.56, "O117–C274": 1.46, "O135–Al169": 1.93, "Al169–C274": 2.19, "Al170–O198": 2.13, "O240–C274": 1.39}, "broken_bonds_angstrom": {"Ga6–O75": 2.67, "Ga11–O108": 2.5, "In17–O240": 2.82, "In20–O240": 3.04, "Zn39–O117": 2.52, "Zn43–O117": 2.83, "Zn64–O90": 2.65, "Al169–O198": 2.79}}, {"eV_higher": 0.54, "net_spin_moment_mu_B": 0, "new_bonds_angstrom": {"In20–O113": 2.3, "Zn29–O241": 2.23, "Zn39–O75": 2.0, "Zn39–C274": 1.97, "O107–C274": 1.38, "O240–C274": 1.27}, "broken_bonds_angstrom": {"Ga6–O75": 2.64, "In17–O240": 2.69, "Zn39–O117": 2.73, "Zn39–O240": 2.82, "Zn64–O90": 2.64}}, {"eV_higher": 0.58, "net_spin_moment_mu_B": 0, "new_bonds_angstrom": {"In20–O113": 2.29, "Zn29–O241": 2.18, "Zn39–O75": 2.19, "Zn39–C274": 1.97, "O117–C274": 1.49, "O139–C274": 1.48, "O240–C274": 1.39}, "broken_bonds_angstrom": {"Ga11–O108": 2.85, "In12–O108": 2.86, "In13–O131": 2.59, "In17–O240": 2.75, "In21–O139": 2.65, "Zn39–O117": 2.7, "Zn39–O240": 2.92, "Zn43–O117": 2.76, "Zn64–O90": 2.65}}, {"eV_higher": 0.8, "net_spin_moment_mu_B": 0, "new_bonds_angstrom": {"In20–O113": 2.31, "Zn29–O241": 2.02, "Zn39–O139": 2.15, "O100–C274": 1.49, "O135–C274": 1.37, "Al169–C274": 2.0, "O254–C274": 1.41}, "broken_bonds_angstrom": {"In19–O113": 2.7, "In20–O135": 3.13, "Zn39–O241": 3.47, "Al173–O201": 2.77, "Al176–O229": 2.41}}, {"eV_higher": 1.0, "net_spin_moment_mu_B": 0, "new_bonds_angstrom": {"In20–O113": 2.33, "Zn29–O241": 1.98, "Zn39–O139": 2.07, "Zn43–O223": 2.07, "Zn43–O235": 2.18, "Zn44–O109": 2.26, "O109–C274": 1.25, "O117–C274": 1.33, "O127–Al178": 2.0, "Al169–C274": 2.03, "Al170–O214": 1.89, "Al189–O235": 1.82, "Al189–O242": 1.97}, "broken_bonds_angstrom": {"In19–O113": 2.62, "In20–O139": 2.69, "In21–O67": 4.02, "Zn39–O241": 3.66, "Zn42–O224": 3.11, "Zn43–O89": 3.34, "Zn43–O117": 3.65, "Zn58–O235": 2.82, "O109–Al169": 2.92, "O109–Al189": 3.33, "Al170–O235": 2.96, "Al176–O229": 2.58, "Al191–O214": 2.83}}, {"eV_higher": 1.51, "net_spin_moment_mu_B": 0, "new_bonds_angstrom": {"In20–C274": 2.53, "Zn29–O241": 2.28, "Zn43–O223": 2.08, "Zn43–O235": 2.22, "Zn44–O109": 2.19, "O109–C274": 1.27, "O117–C274": 1.33, "O127–Al178": 2.27, "Al169–C274": 2.12, "Al189–O235": 1.83}, "broken_bonds_angstrom": {"In20–O109": 2.93, "In21–O67": 3.95, "Zn39–O117": 2.35, "Zn42–O224": 3.02, "Zn43–O89": 3.39, "Zn43–O117": 3.66, "Zn58–O235": 2.62, "O109–Al169": 2.82, "Al159–O235": 2.61, "Al170–O235": 2.56}}]}}, {"charge": "+1", "formation_energy_eV": {"HSE06": 1.55, "HISS": 1.0, "r²SCAN": 2.59}, "in_HSE06": {"net_spin_moment_mu_B": 1, "atoms": [{"atom": "C274", "bonds_angstrom": {"O135": 1.359, "O254": 1.397, "Al169": 2.127, "In20": 2.429}, "bond_angles_degrees": [88.0, 103.2, 105.4, 111.3, 119.1, 128.9], "iao_charge": 0.04}, {"atom": "In20", "bonds_angstrom": {"O113": 2.076, "O139": 2.144, "O109": 2.261, "O120": 2.285, "O226": 2.357, "C274": 2.429}, "iao_charge": 1.15, "iao_charge_in_the_clean_stack": 1.25}, {"atom": "O135", "bonds_angstrom": {"C274": 1.359, "Al154": 1.883, "Al152": 1.956}, "bond_angles_degrees": [102.1, 108.0, 111.7], "iao_charge": -0.56, "iao_charge_in_the_clean_stack": -0.89}, {"atom": "O240", "bonds_angstrom": {"Al177": 1.749, "Zn39": 1.864, "In17": 2.107}, "bond_angles_degrees": [100.1, 102.0, 156.0], "iao_charge": -1.03, "iao_charge_in_the_clean_stack": -0.97}, {"atom": "Zn39", "bonds_angstrom": {"O240": 1.864, "O117": 1.917, "O89": 1.94}, "bond_angles_degrees": [99.5, 112.7, 147.7], "iao_charge": 1.52, "iao_charge_in_the_clean_stack": 1.52}, {"atom": "O241", "bonds_angstrom": {"Al173": 1.773, "Al187": 1.828, "Zn29": 2.023}, "bond_angles_degrees": [97.9, 107.1, 131.5], "iao_charge": -1.02, "iao_charge_in_the_clean_stack": -1.04}, {"atom": "Zn43", "bonds_angstrom": {"O95": 1.906, "O217": 1.959, "O235": 2.126, "O141": 2.149, "O223": 2.293}, "iao_charge": 1.51, "iao_charge_in_the_clean_stack": 1.5}, {"atom": "O89", "bonds_angstrom": {"Zn39": 1.94, "Zn47": 1.968, "Zn50": 1.985, "Zn37": 2.038}, "bond_angles_degrees": [93.2, 102.6, 105.8, 106.5, 108.4, 135.2], "iao_charge": -1.4, "iao_charge_in_the_clean_stack": -1.41}], "new_bonds_angstrom": {"In20–O113": 2.08, "In20–C274": 2.43, "Zn29–O241": 2.02, "Zn43–O223": 2.29, "Zn43–O235": 2.13, "O70–Al164": 2.04, "O100–Al152": 1.92, "O127–Al178": 2.02, "O135–C274": 1.36, "Al152–O225": 1.94, "Al169–C274": 2.13, "O254–C274": 1.4}, "broken_bonds_angstrom": {"In20–O135": 3.08, "In20–O240": 3.03, "Zn39–O241": 3.21, "Zn43–O89": 3.12, "Zn43–O117": 2.81, "Zn58–O235": 2.72, "O100–Al169": 2.3, "O113–Al152": 4.06, "Al151–O225": 2.49, "Al170–O264": 2.68, "Al173–O201": 2.97, "Al176–O229": 2.53}, "largest_move_of_a_host_atom_angstrom": {"within 5 Å": 1.86, "beyond": 0.64}, "hirshfeld_spins": {"C274": 0.45, "O135": 0.12, "In20": 0.09, "O254": 0.07}, "hyperfine_couplings_MHz": [{"atom": "In20", "isotope": "In-115", "isotropic": 740.2, "principal_values": [702.5, 703.6, 814.5]}, {"atom": "C274", "isotope": "C-13", "isotropic": 61.3, "principal_values": [-3.6, 0.1, 187.3]}, {"atom": "Al169", "isotope": "Al-27", "isotropic": 124.8, "principal_values": [113.6, 114.0, 146.8]}, {"atom": "O135", "isotope": "O-17", "isotropic": -18.5, "principal_values": [-55.8, -0.5, 0.8]}], "localised_orbitals": [{"eV": 0.86, "spin": "up", "filling": 1.0, "share_on_the_near_atoms": 0.93, "largest_shares": {"C274": 0.44, "O135": 0.13, "O254": 0.08}}, {"eV": 3.46, "spin": "down", "filling": 0.0, "share_on_the_near_atoms": 0.52, "largest_shares": {"C274": 0.23, "In20": 0.07, "O135": 0.05, "Al169": 0.04}}], "included_correction_for_periodic_images_eV": 0.07, "near_atoms_angstrom": {"C274": [-0.1, 0.08, -0.1], "O135": [-1.35, -0.25, -0.53], "O254": [0.1, 1.35, -0.64], "Al169": [1.29, -1.47, -0.54], "In20": [-0.01, -0.63, 2.22], "O100": [0.37, -0.5, -2.42], "Al154": [-2.0, 1.4, -1.15], "O109": [1.54, -1.9, 1.19], "Al165": [1.36, 1.16, -2.05], "Al152": [-1.17, -1.55, -1.98], "O129": [0.02, -2.63, -1.12], "Al177": [0.25, 2.87, 0.51], "O240": [1.3, 2.05, 1.65], "O107": [2.71, 1.49, -0.94], "O113": [-1.66, -1.88, 2.04], "O226": [-1.47, 1.17, 2.68], "O267": [-1.74, 2.91, -0.21], "O117": [3.57, -0.09, 1.19], "O139": [1.17, 0.36, 3.71], "Zn39": [2.9, 1.35, 2.28], "O223": [-3.71, 1.06, -0.89], "In17": [0.27, 2.31, 3.46], "O120": [0.41, -2.3, 3.72], "Al173": [3.14, 3.2, -0.57], "Zn43": [-4.79, 0.86, 1.12], "O95": [-4.39, -0.29, 2.59], "O217": [4.99, 2.0, 0.1], "O235": [-5.36, -0.78, -0.1], "O141": [-4.29, 2.76, 2.0], "O241": [3.79, 4.07, 0.84], "O89": [4.36, 1.48, 3.56], "Zn47": [3.14, 1.7, 5.09], "Zn50": [5.03, -0.38, 3.81], "Zn29": [3.89, -4.96, 1.26], "Al187": [-5.43, 3.7, 0.92], "Zn37": [-5.09, 2.77, 3.86]}}, "higher_forms_without_the_electronic_search": {"HSE06": [{"eV_higher": 0.24, "net_spin_moment_mu_B": 1, "new_bonds_angstrom": {"In20–C274": 2.27, "Zn29–O241": 2.02, "Zn43–O223": 2.22, "Zn43–O235": 2.14, "O127–Al178": 2.11, "O135–C274": 1.36, "Al169–C274": 2.21, "Al173–O217": 2.27, "O254–C274": 1.38}, "broken_bonds_angstrom": {"In20–O135": 2.99, "In20–O240": 2.67, "Zn39–O241": 3.02, "Zn43–O89": 3.22, "Zn43–O117": 2.77, "Al173–O201": 2.91, "Al176–O229": 2.45}}], "r²SCAN": [{"eV_higher": 0.13, "net_spin_moment_mu_B": 1, "new_bonds_angstrom": {"In20–C274": 2.29, "Zn29–O241": 2.0, "Zn43–O223": 2.23, "Zn43–O235": 2.14, "O127–Al178": 2.11, "O135–C274": 1.37, "Al169–C274": 2.2, "Al173–O217": 2.28, "O254–C274": 1.39}, "broken_bonds_angstrom": {"In20–O135": 2.97, "In20–O240": 2.76, "Zn39–O241": 3.12, "Zn43–O89": 3.21, "Zn43–O117": 2.79, "Al173–O201": 2.92, "Al176–O229": 2.47}}, {"eV_higher": 0.44, "net_spin_moment_mu_B": 1, "new_bonds_angstrom": {"In20–C274": 2.3, "Zn29–O241": 1.99, "Zn39–O139": 2.13, "Zn43–O223": 2.1, "Zn43–O235": 2.19, "Zn44–O109": 2.02, "O109–C274": 1.33, "O117–C274": 1.43, "O127–Al178": 2.08, "Al169–C274": 2.09, "Al189–O235": 1.87}, "broken_bonds_angstrom": {"In20–O109": 2.99, "In20–O139": 2.72, "In21–O67": 3.97, "Zn39–O241": 3.35, "Zn42–O224": 3.09, "Zn43–O89": 3.32, "Zn43–O117": 3.7, "Zn58–O235": 2.58, "O109–Al169": 2.87, "Al159–O235": 2.57, "Al170–O235": 2.64}}]}}, {"charge": "0", "formation_energy_eV": {"HSE06": 4.05, "HISS": 4.07, "r²SCAN": 4.26}, "in_HSE06": {"net_spin_moment_mu_B": 0, "atoms": [{"atom": "C274", "bonds_angstrom": {"O135": 1.444, "O254": 1.467, "Al169": 2.038, "In20": 2.225}, "bond_angles_degrees": [95.0, 97.8, 105.3, 110.2, 121.2, 126.5], "iao_charge": -0.19}, {"atom": "In20", "bonds_angstrom": {"O113": 2.105, "C274": 2.225, "O139": 2.229, "O120": 2.341, "O226": 2.359, "O109": 2.475}, "iao_charge": 1.04, "iao_charge_in_the_clean_stack": 1.25}, {"atom": "O135", "bonds_angstrom": {"C274": 1.444, "Al154": 1.848, "Al152": 1.876}, "bond_angles_degrees": [103.2, 108.9, 110.4], "iao_charge": -0.62, "iao_charge_in_the_clean_stack": -0.89}, {"atom": "O240", "bonds_angstrom": {"Al177": 1.741, "Zn39": 1.855, "In17": 2.101}, "bond_angles_degrees": [100.4, 101.9, 156.8], "iao_charge": -1.03, "iao_charge_in_the_clean_stack": -0.97}, {"atom": "Zn39", "bonds_angstrom": {"O240": 1.855, "O117": 1.908, "O89": 1.958}, "bond_angles_degrees": [101.2, 116.6, 139.3], "iao_charge": 1.51, "iao_charge_in_the_clean_stack": 1.52}, {"atom": "O241", "bonds_angstrom": {"Al173": 1.773, "Al187": 1.818, "Zn29": 2.004}, "bond_angles_degrees": [98.5, 107.3, 133.9], "iao_charge": -1.02, "iao_charge_in_the_clean_stack": -1.04}, {"atom": "Zn43", "bonds_angstrom": {"O95": 1.913, "O217": 1.962, "O235": 2.129, "O141": 2.152, "O223": 2.233}, "iao_charge": 1.51, "iao_charge_in_the_clean_stack": 1.5}, {"atom": "O89", "bonds_angstrom": {"Zn47": 1.955, "Zn39": 1.958, "Zn50": 1.976, "Zn37": 2.028}, "bond_angles_degrees": [91.9, 103.2, 104.2, 107.4, 108.6, 136.8], "iao_charge": -1.41, "iao_charge_in_the_clean_stack": -1.41}], "new_bonds_angstrom": {"In20–O113": 2.11, "In20–C274": 2.23, "Zn29–O241": 2.0, "Zn43–O223": 2.23, "Zn43–O235": 2.13, "Zn44–O109": 2.16, "O70–Al164": 2.05, "O100–Al152": 1.88, "O127–Al178": 2.03, "O135–C274": 1.44, "Al152–O225": 1.99, "Al169–C274": 2.04, "O254–C274": 1.47}, "broken_bonds_angstrom": {"In20–O135": 2.95, "In20–O240": 3.12, "Zn39–O241": 3.35, "Zn43–O89": 3.2, "Zn43–O117": 2.89, "Zn58–O235": 2.68, "O100–Al169": 2.48, "O113–Al152": 4.09, "Al151–O225": 2.55, "Al170–O264": 2.67, "Al173–O201": 3.0, "Al176–O229": 2.5}, "largest_move_of_a_host_atom_angstrom": {"within 5 Å": 1.85, "beyond": 0.66}, "localised_orbitals": [{"eV": 1.73, "spin": "both", "filling": 1.0, "share_on_the_near_atoms": 0.93, "largest_shares": {"C274": 0.41, "In20": 0.11, "O135": 0.1, "Al169": 0.07}}], "included_correction_for_periodic_images_eV": -0.04, "near_atoms_angstrom": {"C274": [0.0, 0.0, 0.0], "O135": [-1.31, -0.31, -0.51], "O254": [0.13, 1.34, -0.57], "Al169": [1.31, -1.48, -0.49], "In20": [-0.08, -0.51, 2.16], "O100": [0.31, -0.43, -2.5], "Al154": [-1.93, 1.33, -1.1], "Al165": [1.33, 1.12, -2.01], "Al152": [-1.14, -1.5, -1.95], "O109": [1.6, -2.05, 1.2], "O129": [0.05, -2.64, -1.17], "Al177": [0.3, 2.86, 0.52], "O240": [1.39, 2.2, 1.7], "O107": [2.72, 1.48, -0.95], "O113": [-1.71, -1.84, 2.08], "O267": [-1.76, 2.9, -0.22], "O226": [-1.5, 1.27, 2.79], "O117": [3.54, -0.12, 1.18], "Zn39": [2.86, 1.25, 2.32], "O223": [-3.69, 1.03, -0.87], "O139": [1.22, 0.43, 3.71], "In17": [0.28, 2.37, 3.47], "O120": [0.38, -2.23, 3.69], "Al173": [3.15, 3.19, -0.57], "Zn43": [-4.75, 0.86, 1.09], "O95": [-4.41, -0.28, 2.58], "O217": [4.99, 1.99, 0.1], "O235": [-5.36, -0.79, -0.1], "O141": [-4.29, 2.76, 1.99], "O241": [3.81, 4.09, 0.81], "O89": [4.35, 1.47, 3.58], "Zn47": [3.12, 1.71, 5.08], "Zn50": [5.03, -0.37, 3.8], "Zn29": [3.91, -4.97, 1.28], "Al187": [-5.42, 3.7, 0.91], "Zn37": [-5.12, 2.77, 3.84]}}, "higher_forms_without_the_electronic_search": {"HSE06": [{"eV_higher": 0.3, "net_spin_moment_mu_B": 0, "new_bonds_angstrom": {"In20–C274": 2.17, "Zn29–O241": 2.04, "Zn43–O223": 2.17, "Zn43–O235": 2.14, "Zn44–O109": 2.12, "O127–Al178": 2.18, "O135–C274": 1.44, "Al169–C274": 2.02, "O254–C274": 1.45}, "broken_bonds_angstrom": {"In20–O135": 2.96, "In20–O240": 2.69, "Zn39–O241": 2.87, "Zn43–O89": 3.29, "Zn43–O117": 2.89, "Al173–O201": 2.9}}], "r²SCAN": [{"eV_higher": 0.19, "net_spin_moment_mu_B": 0, "new_bonds_angstrom": {"In20–C274": 2.18, "Zn29–O241": 2.03, "Zn43–O223": 2.17, "Zn43–O235": 2.15, "Zn44–O109": 2.12, "O127–Al178": 2.17, "O135–C274": 1.45, "Al169–C274": 2.03, "O254–C274": 1.46}, "broken_bonds_angstrom": {"In20–O135": 2.96, "In20–O240": 2.72, "Zn39–O241": 2.95, "Zn43–O89": 3.28, "Zn43–O117": 2.91, "Al173–O201": 2.92}}, {"eV_higher": 0.57, "net_spin_moment_mu_B": 0, "new_bonds_angstrom": {"In20–O113": 2.43, "In20–C274": 2.18, "Zn29–O241": 1.98, "Zn39–O139": 2.13, "Zn43–O223": 2.12, "Zn43–O235": 2.16, "Zn44–O109": 2.14, "O109–C274": 1.27, "O127–Al178": 2.07, "Al169–C274": 2.02}, "broken_bonds_angstrom": {"In20–O109": 2.93, "In20–O120": 2.63, "In20–O139": 2.89, "In21–O67": 3.6, "Zn39–O241": 3.59, "Zn42–O224": 2.71, "Zn43–O89": 3.46, "Zn43–O117": 3.17, "O109–Al169": 2.93, "Al170–O235": 2.45}}, {"eV_higher": 0.66, "net_spin_moment_mu_B": 0, "new_bonds_angstrom": {"In20–C274": 2.2, "Zn29–O241": 1.99, "Zn39–O139": 2.16, "Zn43–O223": 2.08, "Zn43–O235": 2.22, "Zn44–O109": 1.96, "O109–C274": 1.4, "O117–C274": 1.52, "O127–Al178": 2.08, "Al169–C274": 2.03, "Al189–O235": 1.93}, "broken_bonds_angstrom": {"In20–O109": 2.94, "In20–O139": 2.7, "In21–O67": 4.14, "Zn39–O241": 3.37, "Zn42–O224": 3.18, "Zn43–O89": 3.34, "Zn43–O117": 3.69, "Zn58–O235": 2.48, "O109–Al169": 3.0, "Al159–O235": 2.49, "Al170–O235": 2.57}}, {"eV_higher": 0.86, "net_spin_moment_mu_B": 0, "new_bonds_angstrom": {"In20–C274": 2.18, "Zn29–O241": 1.97, "Zn39–O139": 2.16, "Zn43–O223": 2.09, "Zn43–O235": 2.21, "Zn44–O109": 2.04, "O109–C274": 1.41, "O117–C274": 1.61, "O127–Al178": 2.11, "Al169–C274": 1.97}, "broken_bonds_angstrom": {"In20–O109": 2.95, "In20–O139": 2.75, "In21–O67": 2.9, "Zn39–O241": 3.42, "Zn43–O89": 3.37, "Zn43–O117": 3.66, "Zn58–O235": 2.57, "O109–Al169": 2.62}}]}}], "agreement_of_the_functionals": {"formation_energies_of_one_sign": "2 of 3"}, "run_times": ["r²SCAN relaxation in our DFT code (273 atoms): 41 s on 16 vCPUs (AMD EPYC).", "search of the defect's forms with the learned potential PET-MAD, 2 runs (274 atoms): 585 to 940 s each on 16 vCPUs (AMD EPYC).", "r²SCAN single point with a search for lower states in our DFT code (273 atoms): 156 s on 16 vCPUs (AMD EPYC).", "r²SCAN rough single points on the proposed forms in our DFT code, 5 runs (274 atoms): 111 to 176 s each on 16 vCPUs (AMD EPYC, AMD EPYC 9755, Intel Xeon).", "r²SCAN relaxation in our DFT code, 24 runs (273 to 274 atoms): 13 to 26 s each on one H100.", "relaxations with a learned potential, and not DFT, 6 runs (274 atoms): 6 to 24 s each on one shared H100.", "r²SCAN single point with a search for lower states in our DFT code, 5 runs (274 atoms): 13 to 18 s each on one H100.", "HSE06 relaxation in our DFT code (273 atoms): 400 s on 16 vCPUs (AMD EPYC).", "HSE06 single point with a search for lower states in our DFT code (273 atoms): 607 s on 32 vCPUs (AMD EPYC).", "HSE06 relaxation in our DFT code, 9 runs (274 to 547 atoms): 20 to 115 s each on one H100.", "HSE06 single point with a search for lower states in our DFT code, 6 runs (274 atoms): 39 to 133 s each on one H100.", "HISS single point with a search for lower states in our DFT code, 3 runs (274 atoms): 53 to 60 s each on one H100.", "HISS single point with a search for lower states in our DFT code (273 atoms): 625 s on 32 vCPUs (AMD EPYC).", "TASK single point with a search for lower states in our DFT code, 3 runs (274 atoms): 13 to 19 s each on one H100.", "TASK single point with a search for lower states in our DFT code (273 atoms): 135 s on 16 vCPUs (AMD EPYC).", "HSE06 relaxation in our DFT code (546 atoms): 30 s on one H200."]}